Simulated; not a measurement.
{"title": "CF₂ inserting into the Si–O back bond of (*O)₃SiF, on α-cristobalite SiO₂(101) with 4.9 single silanols per nm²", "sort": "insertion into a back bond", "process": "chemical etching, by neutral molecules or atoms in a vacuum, with no ions, light or solvent", "equation": "(*O)₃SiF + CF₂(g) → (*O)₂SiF–CF₂–*O", "notation": "A star marks an atom that is bound to the rest of the solid, a dot a dangling bond, and (g) one molecule or atom in the gas.", "surface": "α-cristobalite SiO₂(101) with 4.9 single silanols per nm². On the reacting Si atom, F took the place of OH.", "molecules": ["CF₂, difluorocarbene"], "series": [{"series": "An insertion into one of a surface atom's bonds (the etchant: CF₂; the atom's end groups: F; the atom's bonds to the solid: 3; the kind of bond: one to the solid)", "what_changes": "the surface and its site, and where an atom has unlike bonds the one that breaks", "here": "α-cristobalite SiO₂(101) with 4.9 single silanols per nm²; site 1; (*O)₃SiF; bond to *O (a back bond)"}, {"series": "An insertion into one of a surface atom's bonds (the etchant: CF₂; the surface: α-cristobalite SiO₂(101) with 4.9 single silanols per nm²; the site: 1; the atom's end groups at first: F; the kind of bond: one to the solid; the earlier steps' gas: HF)", "what_changes": "the number of earlier steps on that atom", "here": "0, (*O)₃SiF, bond to *O (a back bond)"}], "method": {"slab": "The slab was cut from the bulk crystal, with two sheets of tetrahedra. Its lowest layers are held at the bulk's places, and their cut bonds are capped with H. Its top was annealed with the learned potential PET-MAD-S 1.6, and r²SCAN+rVV10 then chose among several forms. For this record DFT relaxed all but the 40 held atoms of the slab's 111 (Si₃₂H₁₅O₆₃F), in a periodic cell of 12.86 by 12.86 Å at 99° (1.63 nm²) that is 25 Å high. The cell's sides and the held atoms' places were set beforehand, with our DFT code, another plane-wave PAW code.", "dft": "Plane-wave PAW DFT in VASP 6.6.1, with a cutoff of 500 eV, the Γ point alone, Gaussian smearing of 0.01 eV and a dipole correction. Each gas is one molecule in a box, at the same cutoff. The PAW datasets are VASP's C_GW_new, F_GW_new, H_GW, O_GW_new and Si, whose projectors are applied in real space on slabs. Structures were converged on r²SCAN+rVV10's own forces, to 0.03 eV/Å unless a doubt says otherwise, by our optimiser, in which a learned potential only chooses the next point. Each energy is then a single point from a fresh start, with its total moment held at a whole number. Where a closed shell on a slab had orbitals that polarise easily, or a narrow gap, a start with opposed moments was tried too, and a triplet if that won, if the gap was narrow or, in r²SCAN+rVV10, if one atom had filled and empty levels close together. A molecule with a small gap was tried at other total moments. Other methods began from r²SCAN+rVV10's moments, and on a slab kept an open shell's total. The lowest state is given, and that search can miss a lower one. The values in HSE06-D3(BJ), rev-vdW-DF2 and RPBE are such single points on r²SCAN+rVV10's structures, and not those methods' own minima or saddles. RPBE has no dispersion term, so can put a state that dispersion binds, as it does a large adsorbed molecule, far too high. Short launches in RPBE start each run, seed its spins, and print the charges of r²SCAN+rVV10's orbitals, which they then hold still. Their energies and forces, of which VASP can warn, aren't used. HSE06's exact exchange is on VASP's coarser grid (PRECFOCK = Fast), which by an estimate puts about 1% of such cases off by 0.02 to 0.05 eV, or over 10% of a small value.", "search": "Paths were searched with the potential PET-MAD (PET-MAD-S 1.6, learned from r²SCAN without spin), with D3(BJ) added. From 3 choices of reacting atoms it relaxed 163 poses with the bonds half made, tried to climb from 13 of them to saddles, and drove the bonds from 16 other starts, and found 12 paths, repeats included. 3 of the lowest paths were then tried in DFT. The record gives one that runs downhill from the gas if there is one, and otherwise the lowest, preferring those without side reactions. Each saddle has a negative curvature in DFT, and was followed down on both sides. A lower path, or another reaction altogether, may exist. Any barrier between the gas and the path's start wasn't searched for in DFT. Beside those counts, a second search from 30 new starts, with another learned potential, offered DFT one further path. The path that is given came from it. The lowest product was also sought by a second search, from new starts.", "clusters": "A value “on a cluster” is the slab's in HSE06-D3(BJ), plus the named method's less HSE06-D3(BJ)'s on CH5F3O3Si2, which is cut from each structure around the reacting atoms, with H on its 5 cut bonds. A gas is its own cluster. Those runs are PySCF's, all-electron and scalar-relativistic (X2C), with density fitting and no counterpoise correction. The functionals are in x2c-TZVPPall with added diffuse functions, and the VV10 and rVV10 terms are evaluated on densities that were converged without them. CCSD(T) is on restricted Hartree–Fock orbitals in x2c-TZVPPall, with a frozen core, and without the empty natural orbitals that MP2 and HSE06 hardly fill. MP2 adds those orbitals and the step to x2c-QZVPPall with diffuse functions, without extrapolating. Whatever the cluster leaves out, such as most of a molecule's binding by dispersion, stays the hybrid's. As a test of the cut, the change from r²SCAN+rVV10 to HSE06-D3(BJ) in the barrier differs by 0.03 eV between cluster and slab, or 4% of that value. In six steps of deposition, ωB97M-V's values on a cluster lay a mean 0.07 eV (6%) from its values on the whole slab in our DFT code, mostly binding more, and 0.19 eV (25%) for one adsorption.", "zero_point_terms": "They are harmonic, from the vibrations of 9 atoms at and around the reacting bonds, with all the others held. DFT's are from central differences of 0.03 Å, which soften the turning of an X–H, so that a free H₂'s or HF's reads up to about 200i cm⁻¹. "}, "known_errors": ["Where 17 saddles from the same search were set against experiments, mostly for small molecules on silicon and metals, r²SCAN+rVV10's energy from the gas was off by 0.38 eV on average (70% of their mean size), and too low in 16. Against seven measured activation energies of eliminations from silanes, halodisilanes and germanes in the gas, r²SCAN+rVV10 with zero-point terms was off by 0.18 eV on average (8%), and missed our mark on the changes between like reactions (0.28 eV off, or about 100% of their mean size). On those molecules ωB97M-V (7%) and CCSD(T) (5%) met our marks. These checks, and any counts of repeated searches, are from calculations in our DFT code, another code. The quickest 26 of 28 steps that were searched afresh in both codes had the same sort of outcome, though in one a search found only a part of the path. Their r²SCAN+rVV10 barriers and other energies differed by a mean 0.018 eV (under 2%), and by at most 0.05 eV but for two reaction energies (0.13 and 0.28 eV), whose searches probably found different products. The other 2 weren't compared.", "In a random 44 steps with a whole barrier, a harder search from another seed moved that by a mean 0.04 eV (3%), and lowered no highest saddle by over 0.05 eV, but in two it found only a barrier 0.3 or 0.5 eV (5 or 48%) higher. Of eight with a partial or stray path, it lowered one by 1.05 eV (75% of those barriers' mean). Of 11 with no barrier, it gave a saddle in one. ", "Energies are electronic ones, extrapolated to no smearing, with no zero-point, thermal or entropy terms and no spin–orbit coupling. They hold for this slab and coverage, and the slab's size wasn't varied for this case."], "reacting_bonds": {"mechanism_searched": "The bond parts, and CF₂ bridges its two atoms.", "site_and_mechanism": "directly", "bonds_to_form": ["Si81–C112", "O85–C112"], "bonds_to_break": ["Si81–O85"]}, "outcome": "One saddle was found on the path.", "values": [{"quantity": "barrier", "definition": "The energy of the saddle less that of the adsorbed complex. The path itself starts 0.07 eV above the latter, and no barrier between those two was calculated.", "eV": {"r²SCAN+rVV10": 0.71, "CCSD(T) on a cluster": 1.13, "HSE06-D3(BJ)": 0.82, "rev-vdW-DF2": 0.7, "RPBE": 0.99, "ωB97M-V on a cluster": 1.02}, "agreement": "The slab's 3 methods with dispersion span 0.12 eV, or 17% of r²SCAN+rVV10's value.", "zero_point_term_to_add_eV": {"r²SCAN+rVV10": 0.01}}, {"quantity": "saddle's energy from the gas", "definition": "The energy of the saddle less that of the reactants apart. It's negative where the saddle lies below the gas's level.", "eV": {"r²SCAN+rVV10": 0.29, "CCSD(T) on a cluster": 0.73, "HSE06-D3(BJ)": 0.42, "rev-vdW-DF2": 0.3, "RPBE": 0.87, "ωB97M-V on a cluster": 0.61}, "agreement": "The slab's 3 methods with dispersion agree on the sign, and span 0.13 eV, or 45% of r²SCAN+rVV10's value. RPBE, without dispersion, has the same sign as r²SCAN+rVV10.", "zero_point_term_to_add_eV": {"r²SCAN+rVV10": 0.06}}, {"quantity": "reverse barrier", "definition": "The energy of the saddle less that of the path's end.", "eV": {"r²SCAN+rVV10": 1.12, "CCSD(T) on a cluster": 1.18, "HSE06-D3(BJ)": 1.21, "rev-vdW-DF2": 1.05, "RPBE": 0.87, "ωB97M-V on a cluster": 1.15}, "agreement": "The slab's 3 methods with dispersion span 0.16 eV, or 14% of r²SCAN+rVV10's value.", "zero_point_term_to_add_eV": {"r²SCAN+rVV10": -0.05}}, {"quantity": "adsorption energy", "definition": "The energy of the adsorbed complex less that of the reactants apart. It's negative where the gas binds, before it reacts. Only places near the reacting sites were searched.", "eV": {"r²SCAN+rVV10": -0.43, "CCSD(T) on a cluster": -0.4, "HSE06-D3(BJ)": -0.4, "rev-vdW-DF2": -0.4, "RPBE": -0.12, "ωB97M-V on a cluster": -0.4}, "agreement": "The slab's 3 methods with dispersion agree on the sign, and span 0.03 eV, or 7% of r²SCAN+rVV10's value. RPBE, without dispersion, has the same sign as r²SCAN+rVV10.", "zero_point_term_to_add_eV": {"r²SCAN+rVV10": 0.05}}, {"quantity": "reaction energy", "definition": "The energy of the path's end less that of the reactants apart. It's negative where the step releases energy. The product is the minimum in which this path ends, and may not be the lowest.", "eV": {"r²SCAN+rVV10": -0.83, "CCSD(T) on a cluster": -0.45, "HSE06-D3(BJ)": -0.79, "rev-vdW-DF2": -0.74, "RPBE": 0.0, "ωB97M-V on a cluster": -0.53}, "agreement": "The slab's 3 methods with dispersion agree on the sign, and span 0.09 eV, or 11% of r²SCAN+rVV10's value.", "zero_point_term_to_add_eV": {"r²SCAN+rVV10": 0.11}}], "rate_constants": {"about": "log₁₀ of rates in s⁻¹ over one saddle at one site, by harmonic transition-state theory. Each takes its method's energies, and r²SCAN+rVV10's quantum vibrations of the atoms that the zero-point terms cover, with those under 50 cm⁻¹ raised to that. The spread is that of the methods with dispersion. It isn't the whole error, since tunnelling, other paths, anharmonic motion and the other atoms' entropy are left out. None is given where a barrier is too low for the theory, or from a molecule that the method binds by under 3kT. They haven't been checked against measurements, and aren't rates of growth or etching.", "tables": [{"of": "From the gas over the saddle. It's for a free site and an ideal gas at 1 Torr, and holds while adsorbed molecules mostly desorb again. None is given where they would mostly fill the site.", "rates": [{"celsius": 25, "log10_per_second": {"r²SCAN+rVV10": -5.2, "CCSD(T) on a cluster": -12.7, "HSE06-D3(BJ)": -7.5, "rev-vdW-DF2": -5.5, "RPBE": -15.1, "ωB97M-V on a cluster": -10.8}, "spread_in_decades": 7.5}, {"celsius": 250, "log10_per_second": {"r²SCAN+rVV10": -2.6, "CCSD(T) on a cluster": -6.9, "HSE06-D3(BJ)": -3.9, "rev-vdW-DF2": -2.8, "RPBE": -8.2, "ωB97M-V on a cluster": -5.8}, "spread_in_decades": 4.3}, {"celsius": 600, "log10_per_second": {"r²SCAN+rVV10": -1.1, "CCSD(T) on a cluster": -3.6, "HSE06-D3(BJ)": -1.8, "rev-vdW-DF2": -1.2, "RPBE": -4.4, "ωB97M-V on a cluster": -2.9}, "spread_in_decades": 2.5}]}, {"of": "From the adsorbed complex over the saddle. The molecule can desorb instead, so this doesn't rank gases by how readily they react.", "rates": [{"celsius": 25, "log10_per_second": {"r²SCAN+rVV10": -0.8, "CCSD(T) on a cluster": -7.9, "HSE06-D3(BJ)": -2.7, "rev-vdW-DF2": -0.6, "RPBE": -5.6, "ωB97M-V on a cluster": -5.9}, "spread_in_decades": 7.3}, {"celsius": 250, "log10_per_second": {"r²SCAN+rVV10": 4.3, "CCSD(T) on a cluster": 0.3, "HSE06-D3(BJ)": 3.3, "rev-vdW-DF2": 4.4, "RPBE": null, "ωB97M-V on a cluster": 1.4}, "spread_in_decades": 4.1}, {"celsius": 600, "log10_per_second": {"r²SCAN+rVV10": 7.0, "CCSD(T) on a cluster": 4.6, "HSE06-D3(BJ)": 6.4, "rev-vdW-DF2": 7.1, "RPBE": null, "ωB97M-V on a cluster": 5.3}, "spread_in_decades": 2.5}]}, {"of": "Backwards from the path's end over the saddle.", "rates": [{"celsius": 25, "log10_per_second": {"r²SCAN+rVV10": -5.1, "CCSD(T) on a cluster": -6.1, "HSE06-D3(BJ)": -6.7, "rev-vdW-DF2": -4.0, "RPBE": -1.0, "ωB97M-V on a cluster": -5.6}, "spread_in_decades": 2.7}, {"celsius": 250, "log10_per_second": {"r²SCAN+rVV10": 2.8, "CCSD(T) on a cluster": 2.2, "HSE06-D3(BJ)": 1.9, "rev-vdW-DF2": 3.5, "RPBE": 5.1, "ωB97M-V on a cluster": 2.5}, "spread_in_decades": 1.6}, {"celsius": 600, "log10_per_second": {"r²SCAN+rVV10": 7.1, "CCSD(T) on a cluster": 6.7, "HSE06-D3(BJ)": 6.5, "rev-vdW-DF2": 7.4, "RPBE": 8.5, "ωB97M-V on a cluster": 6.9}, "spread_in_decades": 0.9}]}]}, "notes": ["A separate search over sites and conformers found no product of this equation alone that lies more than 0.05 eV below this path's."], "states": {"about": "All of these are r²SCAN+rVV10's, unless a key names another method. An atom's number is its place in the cell, and a bonded neighbour is any atom within about 1.3 times the sum of the covalent radii, which at a saddle can be a mere contact. Energies count from the surface before the step, with any arriving gas far away. An imaginary wavenumber is from DFT's curvature along a direction that the optimiser's model gave, so its size is roughly a lower limit. Stiff vibrations are the harmonic ones above 1300 cm⁻¹, of the atoms around the reacting bonds alone. A slab's gap and edges are those of the whole thin slab at its k-points, surface states and underside included, so they aren't the material's own. Where a molecule has no bound empty level, its LUMO is a state of its box. The dipole is the whole cell's, and is positive where its positive end is on top. Bader's charges are from VASP's smooth valence density, in basins that critic2 found, and in tests lay up to 0.23 e from those of our DFT code (about 6% of Si's, and 10% of H's). ", "in_order": [{"state": "the surface before the step", "is": "a minimum", "lengths_Å": {"Si81–O85": 1.61}, "bonded_neighbours_Å": {"Si81": "F111 1.58, O85 1.61, O57 1.61, O78 1.61", "O85": "Si81 1.61, Si61 1.62"}, "bader_charges_e": {"Si81": 3.26, "O85": -1.62}, "gap_eV": {"r²SCAN+rVV10": 6.68, "HSE06-D3(BJ)": 7.75}, "band_edges_from_the_vacuum_eV": {"r²SCAN+rVV10": {"highest_filled": -8.21, "lowest_empty": -1.53}, "HSE06-D3(BJ)": {"highest_filled": -9.15, "lowest_empty": -1.4}}, "dipole_e_Å": -0.08, "angles_deg": {"Si81–O85–Si61": 141}}, {"state": "the arriving gas", "is": "a molecule of CF₂", "bonded_neighbours_Å": {"C112": "F114 1.31, F113 1.31"}, "bader_charges_e": {"C112": 1.35}, "homo_lumo_gap_eV": {"r²SCAN+rVV10": 4.25, "HSE06-D3(BJ)": 5.7}}, {"state": "the adsorbed complex", "is": "a minimum off the path, the lowest that was found with the gas whole, which may lie at another site", "energy_eV": -0.43, "lengths_Å": {"C112–H102": 1.9, "C112–F111": 2.74}, "bonded_neighbours_Å": {"H102": "O98 0.99", "F111": "Si81 1.59", "C112": "F114 1.29, F113 1.30"}, "bader_charges_e": {"H102": 0.66, "F111": -0.84, "C112": 1.38, "sum over the atoms from the gas": 0.06}, "gap_eV": {"r²SCAN+rVV10": 4.4, "HSE06-D3(BJ)": 5.87}, "dipole_e_Å": 0.06}, {"state": "the path's start", "is": "a minimum", "energy_eV": -0.35, "lengths_Å": {"Si81–C112": 4.11, "O85–C112": 4.07, "Si81–O85": 1.61}}, {"state": "the saddle", "is": "a saddle", "energy_eV": 0.29, "lengths_Å": {"Si81–C112": 1.95, "O85–C112": 1.75, "Si81–O85": 1.77}, "angles_deg": {"O85–Si81–C112": 56, "Si81–O85–C112": 67}, "stiff_vibrations_per_cm": [1307], "bonded_neighbours_Å": {"Si81": "F111 1.62, O78 1.62, O57 1.65, O85 1.77, C112 1.95", "O85": "Si61 1.66, Si81 1.77, C112 1.75", "C112": "F113 1.31, F114 1.31, O85 1.75, Si81 1.95"}, "bader_charges_e": {"Si81": 3.24, "O85": -1.43, "C112": 1.18, "sum over the atoms from the gas": -0.16}, "gap_eV": {"r²SCAN+rVV10": 6.05, "HSE06-D3(BJ)": 7.34}, "dipole_e_Å": -0.07}, {"state": "the path's end", "is": "a minimum", "energy_eV": -0.83, "lengths_Å": {"Si81–C112": 1.89, "O85–C112": 1.35, "Si81–O85": 2.7}, "bonded_neighbours_Å": {"Si81": "F111 1.59, O57 1.61, O78 1.61, C112 1.89", "O85": "C112 1.35, Si61 1.63", "C112": "O85 1.35, F114 1.37, F113 1.37, Si81 1.89"}, "bader_charges_e": {"Si81": 3.14, "O85": -1.42, "C112": 1.21, "sum over the atoms from the gas": -0.11}, "gap_eV": {"r²SCAN+rVV10": 6.51, "HSE06-D3(BJ)": 7.57}, "dipole_e_Å": -0.26}]}, "structures": {"about": "Positions in Å of the reacting groups and the atoms that hold them, with the vacuum along +z. The minima and saddles are r²SCAN+rVV10's. The slab is periodic in its plane, so two bonded atoms may be printed a cell apart.", "the path's start": "O57 5.27 11.16 11.65; Si61 7.40 14.07 11.86; O78 3.73 13.15 12.41; Si81 5.08 12.34 12.74; O85 6.35 13.32 12.83; F111 4.88 11.70 14.17; C112 3.77 15.29 15.27; F113 4.01 16.50 15.67; F114 4.91 14.82 14.87", "the saddle": "O57 5.30 11.24 11.66; Si61 7.43 14.08 11.84; O78 3.65 13.10 12.43; Si81 4.92 12.22 12.93; O85 6.37 13.23 12.80; F111 4.42 11.07 13.94; C112 5.55 13.42 14.34; F113 5.25 14.69 14.45; F114 6.45 13.13 15.24", "the path's end": "O57 5.18 11.05 11.65; Si61 7.50 14.29 11.82; O78 3.55 12.95 12.45; Si81 4.67 11.89 12.91; O85 6.42 13.95 12.99; F111 4.06 10.93 14.02; C112 6.03 12.91 13.76; F113 5.48 13.44 14.90; F114 7.10 12.18 14.17"}, "run_times": ["search for the step's paths with the learned potential PET-MAD and D3(BJ) (114 atoms): 3,166 s on 16 vCPUs (AMD EPYC).", "starts for a second search with the learned potential PET-MAD and D3(BJ) (114 atoms): 479 s on 8 vCPUs (AMD EPYC).", "searches for saddles and their ends with a learned potential, and not DFT (114 atoms): 152 s on one shared H100.", "single points on a second search's paths with the learned potential PET-MAD and D3(BJ) (114 atoms): 102 s on 4 vCPUs (Intel Xeon).", "search for the lowest product with the learned potential PET-MAD and D3(BJ) (114 atoms): 644 s on 16 vCPUs (AMD EPYC).", "first guesses at the step's saddles with the learned potential PET-MAD and D3(BJ) (114 atoms): 511 s on 16 vCPUs (AMD EPYC).", "relaxations with a learned potential, and not DFT (114 atoms): 43 s on one shared H100.", "checks of the proposed structures with the learned potential PET-MAD and D3(BJ) (114 atoms): 101 s on 8 vCPUs (AMD EPYC).", "single points of a molecule or a capped cluster in HSE06-D3(BJ), ωB97M-V, r²SCAN+rVV10, in a triple-zeta basis, in PySCF, 5 runs (3 to 14 atoms): 28 to 143 s each on 8 vCPUs (AMD EPYC).", "CCSD(T) of a molecule or a capped cluster in a triple-zeta basis, with MP2 in a quadruple-zeta one, in PySCF, 2 runs (3 to 11 atoms): 13 to 143 s each on 8 vCPUs (AMD EPYC).", "CCSD(T) of a molecule or a capped cluster in a triple-zeta basis, with MP2 in a quadruple-zeta one, in PySCF, 3 runs (14 atoms): 499 to 955 s each on 16 vCPUs (AMD EPYC)."]}